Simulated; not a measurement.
{"formula": "HfSe3", "space_group": "P2_1/m", "property": "band gap", "method": {"name": "HSE06, without phonons or spin–orbit coupling, but for the values that name the coupling", "program": "dft"}, "notes": ["HSE06's band edges were sought on its k-mesh, at points where the ground state's bands lie at or near their edges, and where its own levels pointed to a narrower gap. So a place that symmetry doesn't fix is usually taken from those bands, and is only rough.", "The change that spin–orbit coupling makes to the gap is from HSE06 made self-consistent with it.", "In our tests on 16 gaps under 4 eV, HSE06 with the coupling was 0.2 eV narrower than measured on average, and it can be 1 eV narrower in an ionic crystal.", "Coordinates of k are in the reciprocal axes of the conventional cell."], "values": {"band_gap_eV": 0.95, "gap_type": "indirect", "valence_top_at": "near k = (0.12, 0, 0.02)", "conduction_bottom_at": "zone-boundary point k = (0.5, 0, 0)", "least_direct_gap_eV": 1.29, "least_direct_gap_at": "zone-boundary point k = (0.5, 0, 0)", "band_gap_with_spin_orbit_eV": 0.81, "least_direct_gap_with_spin_orbit_eV": 1.22}, "measured": ["Measured: optical gap 1.02 eV (ZrSe3 type, diffuse reflectance spectroscopy)."], "structure": {"cell": {"a": 5.404, "b": 3.726, "c": 9.463, "beta": 97.66}, "sites": [["Hf", "2e", 0.2139, 0.25, 0.3435], ["Se", "2e", 0.047, 0.25, 0.8259], ["Se", "2e", 0.6118, 0.25, 0.8307], ["Se", "2e", 0.7372, 0.25, 0.4469]], "relaxed_in": "r²SCAN+rVV10", "starting_structure": "a calculated one from the Materials Project"}, "ground_state": {"method": "r²SCAN+rVV10", "program": "dft", "energy_above_hull_meV_per_atom": 0, "band_gap_eV": 0.52, "band_gap_with_spin_orbit_eV": 0.41, "magnetic_order": "none"}, "notes_on_the_results": {"on_the_method": {"known_error": "In our tests on 27 semiconductors to which it gave under 1 eV, HSE06 missed the measured gap by 0.2 eV on average."}}, "run_times": {"this_property": ["HSE06 single point with band energies, 2 runs (8 atoms): 35 s (18 k-points, bands at 3 k-points) and 1.9 min (80 k-points, bands at 4 k-points) on 16 vCPUs (Intel Xeon).", "HSE06+SOC single point with band energies (8 atoms, 18 k-points, bands at 3 k-points): 4.5 min on 16 vCPUs (Intel Xeon).", "Together these used 1.9 vCPU-hours."]}}